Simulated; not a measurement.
{"formula": "BiScO4", "space_group": "Cmmm", "property": "point defect", "of": {"defect": "Zr on Sc's site"}, "method": {"name": "HSE06 supercell at one k-point, with the atoms held where r²SCAN left them after a search in PBEsol, and corrected for its size", "program": "VASP 6.6.1, with our DFT code for the band gap and the permittivities, and pydefect 0.10.1 for the correction", "known_error": "Twenty donors' levels were 0.13 eV from measured ones on average, but the eight deeper than 0.1 eV were 0.3 off and the worst 1.2."}, "notes": ["Charges from +1 to −1 were calculated, in a supercell of 72 atoms whose images lie 9.7 Å apart. There, at one mean-value k-point, away from Γ, VASP relaxed ten defect structures with PBEsol, and then, with r²SCAN, the best at each charge that the defect held. A relaxation stops, often at its first step in the second functional, once it is predicted to gain under 4 meV more in the first or 8 meV in the second, and that gain is counted. One that runs out of steps may have up to 50 meV left. The size correction (after Kumagai and Oba) uses a static permittivity of 16.5 to 17.6 by axis.", "Only the nearest neighbours are listed, so longer bonds may be left out.", "A shallow level's depth isn't the hybrid's own, since the model takes its mass and permittivity from the study in r²SCAN."], "caution": "Some of these results are doubtful; see the notes after them.", "values": {"host_band_gap_eV": 1.75, "stable_charges": [1, 0], "further_charges_may_be_stable": true, "transition_levels": [{"charges": "+1/0", "above_valence_band_eV": 1.74, "below_conduction_band_eV": 0.01, "kind": "shallow donor"}]}, "structure": {"cell": {"a": 6.735, "b": 6.992, "c": 3.282}, "sites": [["Bi", "2a", 0, 0, 0], ["Sc", "2c", 0.5, 0, 0.5], ["O", "4g", 0.3059, 0, 0], ["O", "4j", 0, 0.1952, 0.5]], "relaxed_in": "r²SCAN", "starting_structure": "a calculated one from the Alexandria database"}, "ground_state": {"method": "r²SCAN", "program": "our DFT code", "energy_above_hull_meV_per_atom": 22, "magnetic_order": "none"}, "notes_on_the_results": {"notes": ["VASP then ran HSE06 on two of the defect's structures and on the perfect cell, with the atoms held. Those are the states that were stable in r²SCAN or might become so, with any other spin that lay lowest in PBEsol but that neither of the two could hold, and the hybrid hasn't tested any other charge. The valence-band top is the perfect cell's highest level, moved by r²SCAN's step from its k-point to the true top, and the gap of 1.7 eV is HSE06's by our DFT code. These values leave out spin–orbit coupling, which widens the ground state's gap by 0.04 eV.", "As the Fermi level rises through the gap, the defect's charge goes from +1 to 0. (+1/0) is shallow: no deeper state of its electron was found, and a hydrogen-like model with a calculated band mass of 0.26 free-electron masses binds it by roughly 0.013 eV. No negative state was found to be stable in the gap.", "Counting from the valence-band top, the study from r²SCAN's energies, in the same gap, has (+1/0) shallow, about 0.013 eV from the conduction-band bottom by a hydrogen-like model.", "At a charge of +1, it has 6 O at 2.08 to 2.12 Å, where Sc had 6 O at 2.10 to 2.13 Å.", "In HSE06 some of the charge is in a band at a charge of 0, so that state is left out.", "Where Zr has a partly filled d or f shell, its levels are less sure, since its structures and spins come from semilocal functionals, and a hybrid too can misplace such a shell. At a charge of −1 the extra electrons spread widely from each of the search's usual starting structures that settled in PBEsol, whose conduction band lies too low. So four distorted starting structures were relaxed again at a k-point where that band lies 0.56 eV higher. None gave a settled structure with those electrons localised in the gap. A DX centre isn't ruled out.", "These further numbers aren't settled. A state at a charge of 0 isn't counted, since some of the charge is in a band. If it is counted, then by HSE06's own states, at +1 and 0, (+1/0) lies 0.59 eV inside the conduction band. The energy of so spread an electron depends on the cell. At its one k-point, the perfect crystal's lowest empty level lies 0.81 eV above the conduction-band bottom, and the electron gains up to 0.14 eV by exchange with itself.", "The remaining notes are on the crystal's structure and ground state.", "At its size, the gap in r²SCAN is typically 20 to 40% too narrow, by our tests, and can be under half the real one."]}, "run_times": {"this_property": ["Our DFT code, r²SCAN single point (6 atoms, 128 k-points): 5 s on 4 vCPUs (AMD EPYC).", "Our DFT code, HSE06 single point with band energies (6 atoms, 216 k-points, bands at 1 k-point): 31 s on 16 vCPUs (AMD EPYC).", "Our DFT code, r²SCAN single point with band energies (6 atoms, 216 k-points, bands at 4 k-points): 6 s on 4 vCPUs (AMD EPYC).", "Our DFT code, r²SCAN DFPT Γ-point phonons, permittivity and Born charges with their ground state (6 atoms, 512 k-points, further k-points of its own for the field's response): 42 s on 16 vCPUs (AMD EPYC).", "pydefect, finite-size charge corrections, 14 runs: 2 to 3 s each on 4 vCPUs (AMD EPYC), summing to 31 s.", "Its runs, timed or not, include those on the perfect crystal, and the semilocal search for the defect's structures."]}}